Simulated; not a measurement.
{"formula": "Er5S7", "space_group": "C2/m", "property": "Bader charges", "method": {"name": "r²SCAN, with Bader's analysis of the density", "program": "our DFT code", "known_error": "In our tests on ten compounds of lanthanides with 4f in the core, our DFT code's charge on the lanthanide was 0.03 to 0.08 e higher than VASP's, and no other element's differed by more."}, "notes": ["Sites are numbered by element in the order of the structure's list, and are given only where an element's atoms differ by 0.05 e or more.", "A Bader charge is not an oxidation state: in a salt it's usually smaller, and in an alloy it also counts how the atoms share the space.", "Our own script averages the atoms' charges, and gives any maximum of the density on a bond between two like atoms of a non-metal or metalloid to those atoms.", "Electrons between the atoms, as in an electride, count as an atom's unless the density has a maximum there.", "The remaining notes are on the crystal's structure and ground state.", "Er is calculated as trivalent, with its 4f electrons held in the core, so their moment and levels are left out. Its PAW file is pslibrary's, regenerated with an added f projector that was set by agreement with VASP."], "structure": {"cell": {"a": 12.677, "b": 3.757, "c": 11.484, "beta": 104.56}, "sites": [["Er", "2a", 0, 0, 0], ["Er", "4i", 0.1117, 0, 0.4215], ["Er", "4i", 0.2999, 0, 0.1873], ["S", "2d", 0, 0.5, 0.5], ["S", "4i", 0.0414, 0, 0.7851], ["S", "4i", 0.2591, 0, 0.6469], ["S", "4i", 0.3412, 0, 0.9485]], "relaxed_in": "r²SCAN", "starting_structure": "a calculated one from the Materials Project"}, "values": {"mean_charges_e": {"Er": 1.92, "S": -1.37}, "charges_of_unlike_sites_e": {"Er1": 1.9, "Er2": 1.89, "Er3": 1.96, "S1": -1.4, "S2": -1.33, "S3": -1.4, "S4": -1.38}, "mean_basin_volumes_Å3": {"Er": 14.9, "S": 27.1}}, "ground_state": {"method": "r²SCAN", "program": "our DFT code", "energy_above_hull_meV_per_atom": 6, "magnetic_order_without_4f_moments": "none"}, "run_times": {"this_property": ["Our DFT code, r²SCAN single point with Bader charges (12 atoms, 400 k-points): 13 s on 16 vCPUs (AMD EPYC)."]}}